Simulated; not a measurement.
{"formula": "Sb8Se3S9", "space_group": "P-1", "property": "Seebeck coefficient against doping and temperature", "of": {"carriers": "electrons"}, "method": {"name": "Boltzmann equation at a constant relaxation time, on r²SCAN's bands with spin–orbit coupling and without rVV10", "program": "The DFT code and BoltzTraP2 26.3.1", "known_error": "In our only tests with gaps over 1 eV in r²SCAN, on three oxides and TiCoSb, whose gaps reach 2.2 eV, it fell short of all 14 measured coefficients, typically by a third. Our checks add no k-points between the lines that a note describes, so a value can occasionally be off by several times what they show, above all where many bands cross near an edge, as in a supercell."}, "notes": ["Each mass is that of one parabolic band with as many electrons and the same conductivity or Seebeck coefficient.", "While one sign of carrier conducts, the coefficient depends on how the relaxation time changes with energy, and not on its length. The second set of values has scattering in proportion to the density of states, which in doped crystals missed measurements by more, nearly always falling short, and sometimes had the wrong sign.", "The highest power factor is sought among the dopings of 10¹⁷ to 10²¹ per cm³ that give the coefficient the carriers' own sign, and leave the Fermi level within 0.5 eV of the gap.", "Doping only moves the Fermi level in the static crystal's bands, which is crude at 10²¹ per cm³. Phonon drag and polarons are left out, and whether the crystal can be so doped or so heated isn't calculated.", "The remaining notes are on the crystal's structure and ground state.", "The gap in r²SCAN+rVV10 is typically 20 to 30% too narrow, by our tests."], "caution": "Some of these results are doubtful; see the notes after them.", "values": {"net_doping_per_cm3": [1e+18, 1e+19, 1e+20, 1e+21], "seebeck_coefficient_microvolt_per_K": {"300 K": [-526, -330, -145, -17], "600 K": [-599, -401, -205, -38], "900 K": [-632, -438, -241, -61]}, "seebeck_coefficient_with_scattering_by_density_of_states_microvolt_per_K": {"300 K": [-483, -288, -116, 13], "600 K": [-567, -370, -179, 2], "900 K": [-604, -408, -211, -16]}, "seebeck_coefficient_by_axis_microvolt_per_K": {"best conducting": {"300 K": [-525, -328, -144, -16], "600 K": [-599, -401, -206, -32], "900 K": [-633, -437, -239, -49]}, "second": {"300 K": [-539, -342, -150, -22], "600 K": [-599, -400, -202, -68], "900 K": [-631, -443, -247, -103]}, "third": {"300 K": [-511, -315, -141, 0], "600 K": [-592, -394, -201, -66], "900 K": [-633, -446, -252, -135]}}, "conductivity_over_relaxation_time_1e18_per_ohm_m_s": {"300 K": [0.057, 0.56, 5.4, 34], "600 K": [0.051, 0.5, 4.9, 31], "900 K": [0.044, 0.44, 4.2, 28]}, "conductivity_over_relaxation_time_by_axis_1e18_per_ohm_m_s": {"best conducting": {"300 K": [0.14, 1.4, 13, 87], "600 K": [0.12, 1.2, 12, 79], "900 K": [0.11, 1.1, 10, 68]}, "second": {"300 K": [0.023, 0.23, 2.4, 11], "600 K": [0.021, 0.21, 2.1, 12], "900 K": [0.019, 0.18, 1.8, 13]}, "third": {"300 K": [0.0069, 0.068, 0.59, 2.6], "600 K": [0.0057, 0.056, 0.54, 3.0], "900 K": [0.005, 0.049, 0.47, 3.4]}}, "undoped_seebeck_coefficient_microvolt_per_K": {"600 K": -649, "900 K": -482}, "undoped_seebeck_coefficient_with_scattering_by_density_of_states_microvolt_per_K": {"600 K": -907, "900 K": -666}, "undoped_seebeck_coefficient_by_axis_microvolt_per_K": {"best conducting": {"600 K": -894, "900 K": -625}, "second": {"600 K": 12, "900 K": -70}, "third": {"600 K": 32, "900 K": null}}, "undoped_conductivity_over_relaxation_time_1e18_per_ohm_m_s": {"600 K": 4.4e-05, "900 K": 0.0047}, "undoped_conductivity_over_relaxation_time_by_axis_1e18_per_ohm_m_s": {"best conducting": {"600 K": 9.8e-05, "900 K": 0.011}, "second": {"600 K": 2.8e-05, "900 K": 0.0028}, "third": {"600 K": 7.7e-06, "900 K": 0.00077}}, "undoped_carriers_of_each_sign_per_cm3": {"600 K": 680000000000000.0, "900 K": 8.5e+16}, "fermi_level_above_the_conduction_band_bottom_eV": {"300 K": [-0.09, -0.03, 0.05, 0.28], "600 K": [-0.24, -0.12, 0.01, 0.27], "900 K": [-0.41, -0.23, -0.04, 0.25]}, "conductivity_mass_in_electron_masses": {"300 K": [0.5, 0.5, 0.52, 0.84], "600 K": [0.56, 0.56, 0.58, 0.89], "900 K": [0.64, 0.64, 0.67, 1.0]}, "seebeck_mass_in_electron_masses": {"300 K": [1.3, 1.3, 1.3, 0.55], "600 K": [1.1, 1.1, 1.1, 0.63], "900 K": [1.0, 1.0, 0.97, 0.69]}, "highest_power_factor_over_relaxation_time_1e10_W_per_m_K2_s": {"300 K": 11, "600 K": 21, "900 K": 27}, "doping_at_that_power_factor_per_cm3": {"300 K": 9e+19, "600 K": 1e+20, "900 K": 2e+20}, "seebeck_coefficient_at_that_power_factor_microvolt_per_K": {"300 K": -154, "600 K": -174, "900 K": -183}, "gap_of_these_bands_eV": 1.28}, "structure": {"cell": {"a": 7.746, "b": 11.295, "c": 12.222, "alpha": 90.31, "beta": 108.35, "gamma": 90}, "sites": [["Sb", "2i", 0.0511, 0.4671, 0.3536], ["Sb", "2i", 0.113, 0.3342, 0.9701], ["Sb", "2i", 0.1396, 0.8228, 0.5312], ["Sb", "2i", 0.2049, 0.96, 0.1508], ["Sb", "2i", 0.3083, 0.0334, 0.8532], ["Sb", "2i", 0.3606, 0.168, 0.473], ["Sb", "2i", 0.3928, 0.6721, 0.0293], ["Sb", "2i", 0.4448, 0.5336, 0.6462], ["Se", "2i", 0.0186, 0.1958, 0.7832], ["Se", "2i", 0.0961, 0.8691, 0.944], ["Se", "2i", 0.2711, 0.3048, 0.2863], ["S", "2i", 0.0633, 0.0613, 0.3783], ["S", "2i", 0.1461, 0.3757, 0.5458], ["S", "2i", 0.187, 0.5591, 0.1204], ["S", "2i", 0.2284, 0.6893, 0.7044], ["S", "2i", 0.3143, 0.4431, 0.8739], ["S", "2i", 0.3492, 0.6203, 0.4515], ["S", "2i", 0.3983, 0.1231, 0.0468], ["S", "2i", 0.4345, 0.9414, 0.6212], ["S", "2i", 0.4776, 0.8063, 0.2051]], "relaxed_in": "r²SCAN+rVV10", "starting_structure": "an ordered model of a disordered alloy, made by putting other elements into a structure from the Materials Project or the Crystallography Open Database and relaxing it with the learned potential PET-OMat"}, "ground_state": {"method": "r²SCAN+rVV10", "program": "dft", "energy_above_hull_meV_per_atom": 4, "magnetic_order": "none"}, "notes_on_the_results": {"notes": ["The bands have a gap of 1.28 eV, against a gap of 1.34 eV without spin–orbit coupling.", "Within 0.3 eV of their bottom, the conduction bands have minima at the zone-boundary point k = (0, 0.5, 0) (one valley), at the zone-boundary point k = (0, 0.5, 0) (one valley, 0.04 eV higher) and at the zone-boundary point k = (0.5, 0, −0.5) (one valley, 0.29 eV higher). Here k is in the reciprocal axes of the conventional cell. Valleys with a barrier of under 15 meV between them count as one. Where two bands cross, the interpolation can make the crossing look like a valley.", "The sums count the calculated bands' states within 1.2 eV of the band edges, with BoltzTraP2's limit on the Fermi function's argument (fd._FD_XMAX) set to 60. For the second set, our script finds the mean squared velocity at each energy in bins of 0.005 meV, on up to eight randomly shifted k-meshes.", "BoltzTraP2 interpolated the bands from 645 k-points that symmetry leaves distinct, and misses further points near the edges by about 2 meV. The crystal's lattice planes lie up to 11.6 Å apart, so each k-point near a band edge was put on a line of 12 across the zone, at right angles to those planes. As a check, the sums were repeated with lines of half as many, and with a Fourier series that is smoother from one line to the next, each time with other random shifts. That changes the given tables of Seebeck coefficients and conductivities by 5% or less, with a coefficient's size taken as at least 86 μV/K and at most 500. Any that it changes by over 5%, or doesn't give, is null, as is an axis's coefficient wherever its conductivity is. So is any mass or power factor that rests on one, or itself changes by over 10%, or whose best doping isn't settled.", "The undoped values hang on the gap, and the coefficient above all on the assumption that electrons and holes have the same relaxation time. At 600 and 900 K they hold only for a perfect crystal, since a real one's defects can outnumber so few carriers. At 300 K so few carriers cross the gap that they aren't given.", "The values without an axis are for grains of all orientations side by side. In so low a symmetry the axes are the conductivity's principal ones, which are found anew at each doping and temperature. It can conduct under 5% as well along the third as it does at best, so the coefficient there is of little use, and a few carriers of the other sign can set it."]}, "run_times": {"this_property": ["r²SCAN single point, 2 runs (40 atoms): 12 s (12 k-points) and 31 s (45 k-points) on 16 vCPUs (AMD EPYC).", "r²SCAN single point with band energies, 5 runs (40 atoms, 12 k-points): from 18 s (bands at 15 k-points) to 62 s (bands at 69 k-points) on 16 vCPUs (AMD EPYC), summing to 3.3 min.", "r²SCAN+SOC single point with band energies, 10 runs (40 atoms, 12 k-points): from 93 s (bands at 23 k-points) to 9.7 min (bands at 71 k-points) on 16 vCPUs, summing to 47 min.", "BoltzTraP2, band interpolation and Boltzmann transport, 3 runs (40 atoms, 29 bands): from 11 s to 14 s (both of those: 645 irreducible k-points) on 4 vCPUs (AMD EPYC), summing to 37 s.", "BoltzTraP2, band interpolation and search for valleys (40 atoms, 29 bands, 369 irreducible k-points): 4 s on 4 vCPUs (AMD EPYC).", "Together these used 14 vCPU-hours."]}}